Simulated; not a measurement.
{"formula": "CrPd5Cu2", "space_group": "Pbam", "property": "relaxed structure and formation energy", "method": {"name": "r²SCAN", "program": "dft", "known_error": "On magnetic metals in our tests, it missed measured formation enthalpies by 0.08 eV per atom and volumes by 2% on average. Its competing phases and elements may have used any of our builds. Put on one zero, their energies agreed within 0.13 meV per atom in nine of ten, but about one magnetic run in fifty ended in another state."}, "notes": ["A learned potential took the relaxation's first steps, and DFT finished it. No distortion of lower symmetry was looked for, except any that an order of spins or orbitals brings, so the crystal may be unstable against one.", "The hull is built from a list of measured and predicted phases of these elements, in the same method. Most of those were relaxed by a learned potential and then loosely by DFT, which in a few left the potential's cell as it was.", "In our tests the cohesive energies of 22 transition metals missed by 0.4 eV per atom on average, and a compound carries its elements' errors in proportion.", "The states at the Fermi level are averaged over about 0.1 eV.", "A label such as Pd1 counts that element's sites, in the structure's order.", "The formation energy is relative to antiferromagnetic bcc Cr, fcc Pd (ferromagnetic in r²SCAN, unlike the real metal; the moments lower that metal by about 10 meV per Pd atom) and fcc Cu.", "Our list of phases has no other structure of this formula, so none was compared.", "r²SCAN puts the magnetic metals Cr, Fe and Co too low in energy beside many of their compounds, so one that has been made can seem unstable, most of all where that element is among its competing phases. In our tests, the formation energies of CoSb, Co₂P, Zr₂Co, HfCo₂, FeGe, FeSi and Cr₃Si lay about 0.1 to 0.2 eV per atom above measured ones, but those of Pt's alloys with Cr or Fe (CrPt₃, FePt, FePt₃ and Fe₃Pt) lay about as far below.", "r²SCAN can give a metal moments that are too large, or that the real one lacks, and can choose the wrong order."], "values": {"formation_energy_eV_per_atom": -0.117, "energy_above_hull_meV_per_atom": 25, "cohesive_energy_eV_per_atom": 4.09, "band_gap_eV": 0.0, "states_at_fermi_level_per_eV_per_atom": 0.53, "unenhanced_sommerfeld_coefficient_mJ_per_K2_per_mol_of_atoms": 1.24, "density_g_per_cm3": 10.54, "volume_Å3_per_atom": 14.01, "magnetic_order": "ferromagnetic", "kind_of_order_is_decided_in_this_method": true, "net_moment_μB_per_formula_unit": 3.23, "dimensions_of_bonding": 3, "is_polar": false, "nearest_neighbours_Å": {"Cr–Pd": 2.6, "Pd–Cu": 2.65}, "neighbours": {"Cr": "8 Pd (2 at 2.60, 4 at 2.61 and 2 at 2.68 Å) and 4 Cu at 2.83 Å [cuboctahedron]", "Pd1": "4 Cu at 2.67 Å, 2 Cr at 2.68 Å and 6 Pd (2 at 2.74 and 4 at 2.77 Å) [cuboctahedron]", "Pd2": "1 Cr at 2.60 Å, 4 Cu (2 at 2.65 and 2 at 2.76 Å) and 7 Pd at 2.69 to 2.77 Å [cuboctahedron]", "Pd3": "2 Cr at 2.61 Å, 4 Cu (1 at 2.65, 1 at 2.68 and 2 at 2.69 Å) and 6 Pd (2 at 2.75 and 4 at 2.77 Å) [cuboctahedron]", "Cu": "10 Pd at 2.65 to 2.76 Å and 2 Cr at 2.83 Å [cuboctahedron]"}, "shortest_distances_of_other_pairs_Å": {"Cu–Cu": 3.62, "Cr–Cr": 3.92}, "lowest_mixture_of_other_formulas": [{"formula": "CrPd3", "space_group": "Pm-3m", "share_of_atoms": 0.5, "formation_energy_eV_per_atom": -0.161, "structure_is_from": "the Materials Project"}, {"formula": "PdCu", "space_group": "Pm-3m", "share_of_atoms": 0.5, "formation_energy_eV_per_atom": -0.124, "structure_is_from": "the Materials Project"}], "energy_above_that_mixture_meV_per_atom": 25}, "structure": {"cell": {"a": 5.367, "b": 10.64, "c": 3.924}, "sites": [["Cr", "2a", 0, 0, 0], ["Pd", "2c", 0, 0.5, 0], ["Pd", "4g", 0.0396, 0.2434, 0], ["Pd", "4h", 0.2199, 0.8822, 0.5], ["Cu", "4h", 0.2187, 0.6293, 0.5]], "relaxed_in": "r²SCAN", "before_relaxation": {"source": "a calculated one from the Alexandria database", "space_group": "Pbam", "cell": {"a": 5.444, "b": 10.778, "c": 3.94}, "sites": [["Cr", "2a", 0, 0, 0], ["Pd", "2c", 0, 0.5, 0], ["Pd", "4g", 0.0401, 0.2426, 0], ["Pd", "4h", 0.2187, 0.8831, 0.5], ["Cu", "4h", 0.2188, 0.6294, 0.5]]}}, "run_times": {"relaxation_and_ground_state": ["The learned potential PET-OMat, first guess at the structure, which DFT may not use (16 atoms): 8 s on 4 vCPUs (AMD EPYC).", "r²SCAN single point (16 atoms, 48 k-points, spin-polarised): 36 s on 4 vCPUs (Intel Xeon).", "r²SCAN single point, 16 runs (spin-polarised): from 8 s (16 atoms, 140 k-points, light settings) to 2.4 min (32 atoms, 224 k-points) on 16 vCPUs, summing to 13 min.", "r²SCAN relaxation, 4 runs (spin-polarised): from 26 s (16 atoms, 180 k-points, 5 steps) to 3.1 min (32 atoms, 224 k-points, 4 steps) on 16 vCPUs, summing to 6.6 min.", "r²SCAN single point with band energies (16 atoms, 448 k-points, bands at 202 k-points, spin-polarised): 44 s on 16 vCPUs (AMD EPYC).", "Together these used 5.4 vCPU-hours."]}}